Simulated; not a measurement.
{"material": "amorphous Ge₃₀Si₂₉As₁₀Te₃₁", "family": "selector and phase-change alloys", "design": {"base": "Te", "second": "Si", "second_percent": 29, "third": "As", "third_percent": 10, "fourth": "Ge", "fourth_percent": 30}, "nominal_atomic_percent": {"As": 10.0, "Ge": 30.0, "Si": 29.0, "Te": 31.0}, "method": "One cell of this glass, which learned potentials quenched from the melt and DFT then relaxed. One cell's values scatter about the glass's. The melts were cooled under a load, which was chosen to bring six trial glasses near their measured densities. So fast a quench leaves more disorder than a real glass has, and the composition may really crystallise or unmix. The cells were relaxed in r²SCAN+rVV10 at one k-point, without spin, first by VASP and then more tightly by our DFT code, which moved this cell's atoms by up to 0.06 Å. The density, the neighbours, the spectrum and HSE06's levels are our DFT code's, of the cells as it left them. The moduli, the formation energy and any dielectric constant are VASP's, of the cells as VASP had left them. A cell counts as relaxed if no force is over 0.15 eV/Å. A learned potential proposes how the ions follow a strain or a field, and directions in which it slides are pinned. That can leave one cell's modulus a fifth too high. The moduli are Voigt's averages, an upper bound. Neighbours are counted within 0.4 Å of the sum of their covalent radii but not across four-membered rings, and their means are over the atoms. The mean bond length averages each kind of bond's median. The formation energy is from the elements' crystals and molecules, whose runs had their own cutoff and k-meshes, with no correction. The electrons' responses are plain r²SCAN's. The spectrum is our DFT code's, of independent electrons on a 2×2×2 mesh, with the empty bands raised by HSE06's shift. Tauc's line is fitted where α is 100,000 to 400,000 per cm. The index is at 1550 nm, from that spectrum alone. The index leaves out the defects' absorption, below the Tauc gap or under 0.25 eV in r²SCAN. A nearly gapless cell's index can be a fifth from the others'. In plain r²SCAN this cell's gap is 0.28 eV at Γ, but it has none on the spectrum's mesh, so a gap at Γ overstates its band gap.", "check_against_measurements": {"summary": "Against measurements on chalcogenide films and glasses, this method's mean error, and its root-mean-square error in a change, were: density 3% low and 4% (32 cases, and 1 with no value); Young's modulus 14% low and 20% (32 cases); index 7% high and 11% (18 cases); dielectric constant κ 4% high and 24% (8 cases, and 2 with no value); Tauc gap 22% low and 29% (27 cases). Over amorphous materials of all sorts, they were 1% high and 2% for 50 bond lengths, and 1% high and 13% for 53 coordination numbers. Between like materials the Tauc gap did no better than predicting no change. There were too few cases to judge dielectric constant κ. No formation energy or thermal conductivity was compared. The check didn't have our DFT code's relaxation, spectra and levels, so the errors with those are untested.", "properties": {"density": {"bar": "met", "least_change_taken_as_resolved": "10%"}, "Young's modulus": {"bar": "missed, with an error in a change of 20%, against a bar of 13% and 44% for predicting no change", "least_change_taken_as_resolved": "22%"}, "refractive index": {"bar": "missed, with an error in a change of 11%, against a bar of 3.5% and 22% for predicting no change", "least_change_taken_as_resolved": "13%"}, "mean bond length": {"bar": "missed, with an error in a change of 2.7% among films, against a bar of 2% and 22% for predicting no change", "least_change_taken_as_resolved": "4%"}, "mean coordination number": {"bar": "missed, with an error in a change of 13% (15% among films), against a bar of 10% and 69% for predicting no change", "least_change_taken_as_resolved": "17%"}}, "failed": {"Tauc gap, between like materials": "an error in a change of 29%, against a bar of 9% and 24% for predicting no change"}}, "atoms_in_the_cell": {"As": 10, "Ge": 30, "Si": 29, "Te": 31}, "density_g_per_cm3": 4.691, "youngs_modulus_gpa": null, "mean_coordination": 3.28, "mean_bond_length_angstrom": 2.522, "formation_energy_ev_per_atom": 0.104, "refractive_index": 4.248, "bulk_modulus_gpa": null, "shear_modulus_gpa": null, "hse06_gap_between_levels_at_gamma_ev": 0.477, "failures": ["It gave no response to a field. As VASP had left it, its gap in r²SCAN is under 0.25 eV, which is too narrow for a finite field."], "structure_from_the_learned_potential": {"cubic_cell_side_angstrom": 14.022, "positions_angstrom": {"As": [[6.819, 6.984, 3.817], [10.492, 13.912, 7.89], [0.755, 2.366, 13.123], [7.033, 6.046, 13.883], [9.231, 3.483, 0.183], [8.257, 6.729, 8.123], [1.13, 1.739, 5.203], [2.796, 12.331, 9.74], [6.997, 0.479, 1.629], [7.973, 12.033, 11.298]], "Ge": [[11.013, 0.428, 3.829], [10.783, 1.74, 13.443], [6.115, 9.892, 13.891], [4.704, 10.253, 10.01], [10.578, 6.39, 7.344], [10.09, 6.528, 2.075], [10.547, 9.39, 13.58], [2.476, 9.064, 1.504], [12.927, 2.066, 0.68], [5.736, 11.368, 12.027], [11.569, 10.45, 11.42], [4.463, 10.691, 1.448], [9.197, 2.123, 7.363], [4.943, 0.612, 3.007], [6.8, 11.509, 9.209], [4.434, 4.981, 3.304], [13.792, 8.556, 1.544], [0.646, 4.943, 13.121], [5.052, 12.725, 4.631], [5.798, 4.362, 1.227], [12.844, 6.54, 10.404], [1.109, 5.357, 10.61], [2.847, 6.957, 7.189], [10.276, 1.168, 11.023], [8.325, 9.597, 0.94], [13.725, 10.828, 5.163], [11.792, 7.317, 0.379], [11.861, 4.475, 8.577], [4.759, 2.848, 13.653], [5.853, 13.437, 8.008]], "Si": [[6.218, 0.882, 13.396], [3.042, 0.239, 11.177], [3.85, 13.387, 6.623], [7.83, 8.747, 6.914], [8.666, 10.621, 8.003], [8.384, 8.515, 4.661], [10.208, 4.177, 2.199], [0.227, 0.405, 7.006], [8.171, 10.431, 3.252], [7.862, 7.338, 1.665], [1.298, 0.056, 3.49], [2.872, 0.487, 1.843], [3.397, 12.649, 0.524], [1.171, 12.828, 11.387], [8.211, 0.245, 12.118], [5.446, 7.701, 13.175], [12.007, 0.511, 6.167], [5.23, 8.693, 4.334], [9.273, 12.38, 6.578], [3.979, 2.076, 10.007], [10.332, 9.694, 9.423], [7.567, 2.794, 1.743], [3.282, 3.099, 8.015], [1.224, 3.976, 8.609], [3.292, 1.614, 6.166], [4.614, 13.366, 12.712], [2.577, 2.441, 0.632], [1.814, 12.658, 7.593], [5.786, 10.783, 3.44]], "Te": [[5.508, 7.509, 10.585], [6.386, 1.428, 9.57], [5.156, 2.617, 4.728], [2.896, 7.79, 3.872], [4.775, 5.014, 7.43], [11.95, 5.206, 12.701], [7.31, 13.84, 5.787], [1.358, 11.544, 13.543], [10.649, 7.382, 4.561], [1.953, 11.682, 3.865], [0.511, 5.452, 6.743], [9.799, 13.42, 0.019], [3.071, 7.215, 13.749], [11.963, 8.581, 7.826], [10.276, 11.709, 4.297], [8.619, 3.353, 3.977], [1.075, 10.285, 7.415], [4.255, 4.11, 11.462], [14.01, 1.795, 9.171], [2.604, 7.466, 9.973], [9.56, 3.481, 9.768], [8.991, 7.766, 10.453], [12.027, 10.533, 1.381], [12.657, 3.802, 2.603], [5.3, 9.075, 6.845], [11.547, 3.064, 6.197], [12.75, 12.87, 10.788], [13.845, 8.28, 4.236], [13.151, 13.826, 2.167], [2.094, 4.189, 2.364], [13.62, 8.853, 11.612]]}}, "structure_relaxed_by_dft": {"cubic_cell_side_angstrom": 13.968, "positions_angstrom": {"As": [[6.824, 6.971, 3.861], [10.439, 13.841, 7.886], [0.806, 2.397, 13.051], [7.098, 6.047, 13.848], [9.222, 3.467, 0.167], [8.295, 6.598, 7.998], [1.107, 1.801, 5.166], [2.738, 12.213, 9.704], [6.975, 0.452, 1.676], [7.966, 12.007, 11.294]], "Ge": [[10.835, 0.357, 3.762], [10.781, 1.724, 13.437], [6.109, 9.876, 13.862], [4.748, 10.075, 10.005], [10.634, 6.338, 7.183], [10.005, 6.481, 2.122], [10.543, 9.455, 13.651], [2.548, 8.949, 1.381], [12.929, 2.149, 0.682], [5.711, 11.336, 11.979], [11.542, 10.346, 11.425], [4.44, 10.669, 1.452], [9.091, 2.108, 7.36], [4.933, 0.634, 3.052], [6.77, 11.436, 9.222], [4.483, 4.963, 3.348], [13.771, 8.509, 1.517], [0.702, 4.993, 12.964], [4.976, 12.688, 4.637], [5.84, 4.401, 1.243], [12.545, 6.701, 10.366], [0.874, 5.408, 10.424], [2.681, 6.906, 7.049], [10.28, 1.171, 11.019], [8.306, 9.645, 0.992], [13.561, 10.715, 5.123], [11.709, 7.305, 0.488], [11.816, 4.299, 8.504], [4.811, 2.881, 13.589], [5.8, 13.347, 8.024]], "Si": [[6.212, 0.88, 13.372], [2.979, 0.207, 11.106], [3.799, 13.324, 6.64], [7.75, 8.678, 6.934], [8.618, 10.515, 8.039], [8.307, 8.581, 4.678], [10.187, 4.143, 2.22], [0.17, 0.407, 6.897], [8.123, 10.507, 3.284], [7.84, 7.368, 1.694], [1.281, 0.096, 3.493], [2.88, 0.501, 1.858], [3.397, 12.613, 0.528], [1.122, 12.737, 11.382], [8.222, 0.279, 12.124], [5.551, 7.694, 13.064], [11.873, 0.482, 6.083], [5.196, 8.654, 4.299], [9.241, 12.26, 6.612], [3.896, 2.102, 10.006], [10.341, 9.597, 9.39], [7.559, 2.774, 1.75], [3.188, 3.105, 8.019], [1.082, 3.949, 8.509], [3.244, 1.61, 6.184], [4.597, 13.335, 12.65], [2.637, 2.434, 0.613], [1.741, 12.636, 7.576], [5.711, 10.773, 3.443]], "Te": [[5.932, 7.62, 10.554], [6.297, 1.411, 9.582], [5.184, 2.57, 4.841], [3.024, 7.532, 3.655], [4.673, 5.023, 7.412], [11.926, 5.292, 12.722], [7.282, 13.699, 5.793], [1.348, 11.49, 13.556], [10.576, 7.465, 4.529], [1.845, 11.634, 3.888], [0.459, 5.345, 6.532], [9.828, 13.321, 0.041], [3.103, 7.237, 13.438], [11.975, 8.604, 7.7], [10.312, 11.602, 4.335], [8.612, 3.303, 4.019], [0.938, 10.28, 7.418], [4.203, 4.151, 11.422], [13.752, 1.784, 9.059], [2.495, 7.325, 9.815], [9.489, 3.454, 9.759], [9.313, 7.416, 10.32], [12.136, 10.572, 1.412], [12.663, 3.935, 2.581], [5.207, 9.001, 6.828], [11.437, 3.047, 6.105], [12.589, 12.8, 10.93], [13.828, 8.214, 4.167], [13.095, 13.87, 2.144], [2.141, 4.178, 2.353], [13.698, 8.888, 11.46]]}}, "structure_as_vasp_had_left_it": {"cubic_cell_side_angstrom": 13.975, "positions_angstrom": {"As": [[6.823, 6.973, 3.86], [10.45, 13.846, 7.891], [0.808, 2.397, 13.053], [7.101, 6.04, 13.855], [9.222, 3.459, 0.159], [8.291, 6.606, 8.011], [1.109, 1.806, 5.168], [2.741, 12.225, 9.709], [6.982, 0.44, 1.674], [7.969, 12.008, 11.298]], "Ge": [[10.842, 0.366, 3.76], [10.789, 1.716, 13.439], [6.109, 9.878, 13.869], [4.736, 10.078, 10.001], [10.637, 6.341, 7.206], [10.007, 6.477, 2.113], [10.545, 9.463, 13.647], [2.55, 8.953, 1.398], [12.938, 2.144, 0.679], [5.706, 11.338, 11.981], [11.551, 10.36, 11.422], [4.443, 10.678, 1.457], [9.095, 2.111, 7.365], [4.936, 0.635, 3.05], [6.769, 11.44, 9.222], [4.475, 4.974, 3.36], [13.775, 8.508, 1.506], [0.701, 4.997, 12.977], [4.977, 12.696, 4.641], [5.842, 4.395, 1.255], [12.553, 6.701, 10.361], [0.878, 5.408, 10.436], [2.69, 6.924, 7.062], [10.284, 1.165, 11.017], [8.31, 9.648, 0.99], [13.567, 10.719, 5.131], [11.71, 7.307, 0.477], [11.831, 4.301, 8.527], [4.815, 2.879, 13.598], [5.805, 13.358, 8.026]], "Si": [[6.215, 0.874, 13.378], [2.985, 0.213, 11.113], [3.801, 13.338, 6.645], [7.76, 8.684, 6.934], [8.622, 10.523, 8.037], [8.313, 8.582, 4.68], [10.189, 4.136, 2.213], [0.174, 0.406, 6.899], [8.133, 10.508, 3.287], [7.84, 7.368, 1.692], [1.285, 0.098, 3.494], [2.879, 0.503, 1.857], [3.397, 12.623, 0.527], [1.128, 12.753, 11.391], [8.22, 0.274, 12.125], [5.55, 7.689, 13.078], [11.883, 0.486, 6.088], [5.2, 8.666, 4.294], [9.245, 12.269, 6.612], [3.901, 2.106, 10.012], [10.344, 9.612, 9.387], [7.566, 2.762, 1.75], [3.192, 3.107, 8.025], [1.088, 3.953, 8.513], [3.247, 1.616, 6.188], [4.597, 13.343, 12.656], [2.635, 2.435, 0.613], [1.745, 12.643, 7.577], [5.725, 10.783, 3.447]], "Te": [[5.923, 7.614, 10.565], [6.303, 1.414, 9.59], [5.187, 2.578, 4.842], [3.001, 7.565, 3.705], [4.68, 5.027, 7.426], [11.926, 5.289, 12.719], [7.291, 13.715, 5.793], [1.353, 11.489, 13.556], [10.574, 7.444, 4.533], [1.849, 11.641, 3.891], [0.464, 5.355, 6.538], [9.828, 13.319, 0.036], [3.104, 7.225, 13.47], [11.976, 8.623, 7.693], [10.32, 11.608, 4.337], [8.622, 3.293, 4.02], [0.958, 10.277, 7.419], [4.221, 4.155, 11.427], [13.771, 1.781, 9.065], [2.495, 7.341, 9.839], [9.49, 3.463, 9.769], [9.316, 7.434, 10.331], [12.139, 10.577, 1.406], [12.666, 3.928, 2.583], [5.217, 9.012, 6.826], [11.449, 3.053, 6.114], [12.605, 12.817, 10.919], [13.805, 8.21, 4.158], [13.107, 13.869, 2.142], [2.135, 4.187, 2.348], [13.707, 8.891, 11.463]]}}, "notes_on_the_results": {"why_null": "Values of youngs_modulus_gpa, bulk_modulus_gpa and shear_modulus_gpa that aren't known to be sound are left out."}, "run_times": ["melt and quench on a learned NEP in LAMMPS, and an anneal on PET-MAD-S 1.6, 6 runs (100 atoms): 1,315 to 1,754 s each on 4 vCPUs (AMD EPYC).", "r²SCAN+rVV10 relaxation in our DFT code, 6 runs (100 atoms): 74 to 141 s each on 8 vCPUs (AMD EPYC, Intel Xeon).", "r²SCAN optical spectrum and HSE06 levels in our DFT code, 6 runs (100 atoms): 97 to 315 s each on 16 vCPUs (AMD EPYC, Intel Xeon)."]}